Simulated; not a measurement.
{"formula": "Cs2RbAgF6", "space_group": "Fm-3m", "property": "band gap", "method": {"name": "HSE06, without phonons or spin–orbit coupling", "program": "dft", "known_error": "We have no test on such magnets, and in our tests on 44 magnetic insulators of 3d metals HSE06 missed the measured gap by 0.7 eV on average."}, "notes": ["Whether the gap is direct is judged in the zone of the magnetic cell, which is twice as large as the crystal's primitive cell and folds its bands.", "The remaining notes are on the crystal's structure and ground state.", "r²SCAN can choose the wrong magnetic order, or give one to a crystal that really has none."], "structure": {"cell": {"a": 9.407}, "sites": [["Cs", "8c", 0.25, 0.25, 0.25], ["Rb", "4a", 0, 0, 0], ["Ag", "4b", 0.5, 0.5, 0.5], ["F", "24e", 0.2795, 0, 0]], "relaxed_in": "r²SCAN", "starting_structure": "a calculated one from the Alexandria database"}, "values": {"band_gap_eV": 3.11, "gap_type": "direct", "least_direct_gap_eV": 3.11}, "ground_state": {"method": "r²SCAN", "program": "dft", "energy_above_hull_meV_per_atom": 0, "band_gap_eV": 1.56, "magnetic_order": "antiferromagnetic"}, "run_times": {"this_property": ["HSE06 single point with band energies (20 atoms, 25 k-points, bands at 4 k-points, spin-polarised): 28 s on 16 vCPUs (AMD EPYC)."]}}